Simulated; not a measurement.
{"formula": "Nb5Ru6Cu", "space_group": "Immm", "property": "orbital make-up of the electronic states", "method": {"name": "r²SCAN, with Löwdin's projections of the states", "program": "our DFT code", "known_error": "In our tests on 61 crystals, our DFT code and VASP agreed within 0.05 eV on a centre and 1 point on a share nine times in ten, but another choice of orbitals often changes a share by 10 to 60% of itself, and typically moves a centre by 0.1 eV, or by 0.3 for an early metal's d and 0.7 for a metal's p."}, "notes": ["Our DFT code projects the states on free atoms' orbitals, made orthogonal by Löwdin's method, and our own script averages over energy, so counts and shares are approximate.", "A shell's centre is the mean energy of the middle 80% of its filled states, over all its element's atoms, and its marks are the means around their 10% and 90% points. Its count includes its share of the bonds, so a formally empty shell has one too.", "Energies are from the Fermi level, and states are counted down to −12 eV, or −17 for Nb 4d. A shell may have gaps between its marks, so its centre is a mean and needn't be a level. Weight in a distant band can pull a mark far out, and the centre too.", "Densities of states are of both spins, and are converged to about 5%, except beside narrow peaks and in dips. Those at the Fermi level are averaged over about 0.1 eV, so beside a steep edge they take in its tail.", "The rest of the states lies in shells that aren't named, such as most elements' outer s, or in no orbital, as between the atoms. Most metals' empty p shells aren't projected on, so their neighbours' counts and shares take in part of that weight."], "values": {"filled_shells": {"Nb 4d": {"electrons_per_atom": 4.0, "centre_eV": -3.64, "lower_mark_eV": -5.5, "upper_mark_eV": -1.1}, "Ru 4d": {"electrons_per_atom": 7.3, "centre_eV": -3.45, "lower_mark_eV": -5.2, "upper_mark_eV": -1.5}, "Cu 3d": {"electrons_per_atom": 9.7, "centre_eV": -2.76, "lower_mark_eV": -4.2, "upper_mark_eV": -1.4}}, "states_at_the_fermi_level_per_eV_per_atom": 0.63, "mean_states_per_eV_per_atom_in_ranges_from_the_fermi_level": {"−1.5 to 0 eV": 0.53, "−0.3 to 0 eV": 0.35, "0 to 0.3 eV": 1.18, "0 to 1.5 eV": 1.38}, "shares_at_the_fermi_level_percent": {"Nb 4d": 48, "Ru 4d": 46, "Cu 3d": 1, "the rest": 5}, "states_at_the_fermi_level_per_eV_per_atom_of_its_element": {"Nb 4d": 0.72, "Ru 4d": 0.58, "Cu 3d": 0.058}}, "structure": {"cell": {"a": 4.412, "b": 6.278, "c": 13.205}, "sites": [["Nb", "2a", 0, 0, 0], ["Nb", "4i", 0, 0, 0.3413], ["Nb", "4j", 0.5, 0, 0.1636], ["Ru", "4h", 0, 0.2493, 0.5], ["Ru", "8l", 0, 0.2502, 0.1695], ["Cu", "2d", 0.5, 0, 0.5]], "relaxed_in": "r²SCAN", "starting_structure": "a calculated one from the Alexandria database"}, "ground_state": {"method": "r²SCAN", "program": "our DFT code", "energy_above_hull_meV_per_atom": 35, "magnetic_order": "none"}, "notes_on_the_results": {"notes": ["Within 1.5 eV of the Fermi level the density of states, per eV and atom and averaged over about 0.1 eV, is highest (1.67) at +0.35 eV. Within 1.5 eV of the Fermi level it is lowest (0.25) at −0.50 eV."]}, "run_times": {"this_property": ["Our DFT code, r²SCAN single point with density of states (12 atoms, 9×9×9 k-mesh, 16×16×16 k-mesh for the density of states): 3.5 min on 16 vCPUs (Intel Xeon)."]}}